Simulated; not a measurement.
{"formula": "Li2GeSe3", "space_group": "Cc", "property": "relaxed structure and formation energy", "method": {"name": "r²SCAN", "program": "dft", "known_error": "On compounds other than oxides and halides in our tests, it missed measured formation enthalpies by 0.06 eV per atom and volumes by 1.6% on average. Its competing phases and elements may have used any of our builds. Put on one zero, their energies agreed within 0.13 meV per atom in nine of ten, but about one magnetic run in fifty ended in another state."}, "notes": ["A learned potential took the relaxation's first steps, and DFT finished it. No distortion of lower symmetry was looked for, except any that an order of spins or orbitals brings, so the crystal may be unstable against one.", "The hull is built from a list of measured and predicted phases of these elements, in the same method. Most of those were relaxed by a learned potential and then loosely by DFT, which in a few left the potential's cell as it was.", "A label such as Li1 counts that element's sites, in the structure's order.", "The formation energy is relative to bcc Li, diamond Ge and trigonal Se.", "The gap in r²SCAN is typically 20 to 30% too narrow, by our tests."], "structure": {"cell": {"a": 12.416, "b": 7.095, "c": 7.492, "beta": 120.64}, "sites": [["Li", "4a", 0, 0.0592, 0], ["Li", "4a", 0.1761, 0.414, 0.5655], ["Ge", "4a", 0.3198, 0.0763, 0.0231], ["Se", "4a", 0.1398, 0.1014, 0.3926], ["Se", "4a", 0.3002, 0.395, 0.9497], ["Se", "4a", 0.4517, 0.0661, 0.404]], "relaxed_in": "r²SCAN", "before_relaxation": {"source": "a calculated one from the Open Quantum Materials Database", "space_group": "Cc", "cell": {"a": 12.407, "b": 7.123, "c": 7.576, "beta": 120.26}, "sites": [["Li", "4a", 0, 0.0608, 0], ["Li", "4a", 0.1722, 0.4174, 0.5419], ["Ge", "4a", 0.3177, 0.0785, 0.0048], ["Se", "4a", 0.1357, 0.0982, 0.3846], ["Se", "4a", 0.2967, 0.398, 0.9235], ["Se", "4a", 0.4497, 0.0726, 0.3857]]}}, "values": {"formation_energy_eV_per_atom": -0.904, "energy_above_hull_meV_per_atom": 1, "cohesive_energy_eV_per_atom": 3.34, "band_gap_eV": 1.69, "gap_is_direct": true, "least_direct_gap_eV": 1.69, "density_g_per_cm3": 3.78, "volume_Å3_per_atom": 23.66, "magnetic_order": "none", "dimensions_of_bonding": 3, "is_polar": true, "nearest_neighbours_Å": {"Ge–Se": 2.3, "Li–Se": 2.48}, "neighbours": {"Li1": "4 Se at 2.53 to 2.74 Å [LiSe₄, with angles of 97 to 121°]", "Li2": "4 Se at 2.48 to 2.64 Å [LiSe₄ tetrahedron, angles 105 to 116°]", "Ge": "4 Se at 2.30 to 2.46 Å [GeSe₄ tetrahedron, angles 103 to 118°]", "Se1": "1 Ge at 2.30 Å and 3 Li (1 at 2.49, 1 at 2.53 and 1 at 2.56 Å)", "Se2": "1 Ge at 2.31 Å and 3 Li (1 at 2.48, 1 at 2.51 and 1 at 2.59 Å)", "Se3": "2 Ge at 2.45 and 2.46 Å and 2 Li at 2.64 and 2.74 Å"}, "shortest_distances_of_other_pairs_Å": {"Li–Ge": 3.8, "Li–Li": 3.81, "Ge–Ge": 3.9}, "lowest_mixture_of_other_formulas": [{"formula": "Li4GeSe4", "space_group": "P4_2/nmc", "share_of_atoms": 0.75, "formation_energy_eV_per_atom": -1.101, "structure_is_by_analogy": true}, {"formula": "GeSe2", "space_group": "P2_1/c", "share_of_atoms": 0.25, "formation_energy_eV_per_atom": -0.317, "structure_is_from": "the Materials Project"}], "energy_above_that_mixture_meV_per_atom": 1}, "notes_on_the_results": {"notes": ["Through its 4 Se, each Li shares corners with 7 Li (Li–Se–Li 97 to 123°) and 5 Ge. Through its 4 Se, Ge shares corners with 10 Li and 2 Ge (Ge–Se–Ge 105°).", "Learned potentials relaxed some other structures of this formula and put them higher, and DFT didn't calculate them, so one may still be lower. The nearest are in space groups P2_1/c and P-1, and are estimated to lie about 40 and 70 meV per atom higher.", "The relaxed crystal is itself among the listed phases, one built by analogy with a form of Li₂SnSe₃.", "No moments survive from a start with parallel spins.", "The band gap is direct, at Γ."]}, "run_times": {"relaxation_and_ground_state": ["The learned potential PET-MAD, first guess at the structure, which DFT may not use (12 atoms): 14 s on 4 vCPUs (Intel Xeon).", "r²SCAN single point, 2 runs (12 atoms): 19 s (36 k-points, spin-polarised) and 42 s (135 k-points) on 4 vCPUs (Intel Xeon).", "r²SCAN relaxation (12 atoms, 36 k-points, 7 steps): 53 s on 4 vCPUs (Intel Xeon).", "r²SCAN single point with band energies (12 atoms, 36 k-points, bands at 84 k-points): 21 s on 16 vCPUs (Intel Xeon).", "r²SCAN single point with band energies (12 atoms, 36 k-points, bands at 5 k-points): 16 s on 4 vCPUs (Intel Xeon).", "Together these used 15 vCPU-minutes."]}}